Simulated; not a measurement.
{"formula": "EuMnTeO6", "space_group": "P312", "property": "magnetic ground state among collinear orders", "method": {"name": "r²SCAN+U (U = 1.7 eV on Mn)", "program": "dft", "known_error": "On oxides and halides with a U in our tests, it told rightly whether a magnet has a net moment or is an antiferromagnet in 158 of 184, missed measured ordered moments by 0.3 μB on average, and gave an order to 10 of 11 that really have none. Its competing phases and elements may have used any of our builds. Put on one zero, their energies agreed within 0.13 meV per atom in nine of ten, but about one magnetic run in fifty ended in another state."}, "notes": ["The moments are spins alone, and a site's is that within a sphere whose radius is about 0.4 of its atom's shortest bond.", "The values with spin–orbit coupling rest on a further run, with no atom moved and the spins started along c. All the others leave it out.", "The polarisation is averaged over about 0.1 eV.", "r²SCAN can make the volume of a compound of divalent Eu 5% too small. It also binds trivalent Eu too weakly, by about 0.6 eV for each Eu atom beyond its usual error, in our test against measurement."], "caution": "Some of these results are doubtful; see the notes after them.", "values": {"magnetic_order": "ferromagnetic", "kind_of_order_is_decided_in_this_method": true, "net_moment_μB_per_formula_unit": 10.0, "magnetisation_T": 0.99, "site_moments_μB": {"Eu": 6.23, "Mn": 3.18}, "spin_polarisation_at_fermi_level_percent": 100, "whole_band_gap_of_the_insulating_spin_eV": 3.83, "with_spin_orbit": {"sizes_of_spin_moments_μB": {"Eu": 6.2, "Mn": 3.19}, "net_spin_moment_μB_per_formula_unit": 9.98}, "without_it_on_the_same_k_points": {"sizes_of_spin_moments_μB": {"Eu": 6.24, "Mn": 3.18}, "net_spin_moment_μB_per_formula_unit": 10.0}, "list_of_orders": [{"order": "parallel spins", "energy_meV_per_magnetic_atom": 0}, {"order": "spins opposed in none of the Mn–Mn pairs at 5.10 Å, all at 5.12 Å and all of the Eu–Mn pairs at 6.41 Å", "energy_meV_per_magnetic_atom": 8.4}, {"order": "spins opposed in all of the Mn–Mn pairs at 5.10 Å, half at 5.12 Å and half of the Eu–Mn pairs at 6.41 Å", "energy_meV_per_magnetic_atom": 12.2}, {"order": "Eu opposed to Mn (spins opposed in none of the Mn–Mn pairs at 5.10 Å, none at 5.12 Å and all of the Eu–Mn pairs at 6.41 Å)", "energy_meV_per_magnetic_atom": 55}]}, "structure": {"cell": {"a": 5.149, "c": 5.103}, "sites": [["Eu", "1a", 0, 0, 0], ["Mn", "1d", "1/3", "2/3", 0.5], ["Te", "1f", "2/3", "1/3", 0.5], ["O", "6l", 0.3739, 0.0077, 0.7113]], "relaxed_in": "r²SCAN+U (U = 1.7 eV on Mn)", "starting_structure": "a guess, made by putting other elements into another crystal's structure, and relaxing or resizing it with learned potentials"}, "ground_state": {"method": "r²SCAN+U", "program": "dft", "energy_above_hull_meV_per_atom": 0}, "notes_on_the_results": {"notes": ["By their coarse meshes of k-points, the list's energies can be several meV off.", "Its Eu has a moment of about 6 μB, which marks it as trivalent, or nearly so. The real trivalent ion has no moment in its ground state, since its orbital moment, which is left out here, cancels its spin. r²SCAN+U also puts its one empty majority-spin 4f level at or just above the Fermi level, which closes any real gap or makes it far too narrow.", "This is the lowest state found from 11 collinear starts. The list's distances and energies, per Eu or Mn atom, are from rougher runs with fewer k-points, on the structure relaxed from parallel spins. With the two compared states relaxed and with the full k-points, the best other state lies 8.1 meV per Eu or Mn atom higher. The list leaves out further states, from +19.6 up.", "In its magnetic order, a distortion strains the crystal by up to 1.4% and shifts atoms by up to 0.07 Å, which is averaged out in the structure that is given. Before that averaging, Mn has 6 O (2 at 1.93, 2 at 1.94 and 2 at 2.07 Å); Eu has 6 O (2 at 2.37 and 4 at 2.43 Å).", "The electrons with a U may settle in several states, and this is the lowest that a search found in this cell. A run that starts from free atoms' orbitals, with high parallel spins, ends instead in another metallic state. That lies 3 meV per atom above the lowest state that a search of the orbitals finds, with both on a starting guess that a learned potential had relaxed and DFT hadn't.", "It is a half-metal, with its gap in the minority spin. r²SCAN puts europium's filled 4f states too high, which often closes a gap, and then makes its magnetic order and spin polarisation unreliable. In that functional the crystal's electrons nearly fill whole bands, so the real one may well be a semiconductor."]}}